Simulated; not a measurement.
{"conductor": "RuAl (CsCl type)", "grain_boundary": "asymmetric 52.2° boundary (3 -4 0)/(2 -11 10) (Σ75)", "guest": "Cl", "series": ["3.0 guests per nm² at the asymmetric 52.2° boundary (3 -4 0)/(2 -11 10) (Σ75) of RuAl (CsCl type)"], "method_of_the_energies": "Plane-wave PAW DFT in our DFT code, at 0 K, without vibrations or spin–orbit coupling. The periodic cell has 318 atoms, and two boundaries about 16 Å apart, which an inversion makes alike. r²SCAN relaxed its atoms (to 0.015 eV/Å, on a coarser mesh, and without the program's test for saddles) and its third vector. The energies are single points on a mesh of 16 k-points in the whole zone, in a single layer along the normal, with a Gaussian smearing of 0.15 eV extrapolated to none, and with the search for lower electronic states on. Those in PBEsol and RPBE are on r²SCAN's structures, scaled evenly to each method's own bulk volume. The plane waves fade out smoothly around 540 eV in r²SCAN, 510 eV in PBEsol and 510 eV in RPBE. The segregation energy is the mean cost of moving a guest to the boundary from the perfect crystal, so a negative one favours the boundary. In the perfect crystal the guest is taken as an added atom, and has the lowest of 1 form that r²SCAN relaxed, in holes that a learned potential proposed. That cell is fixed, and has 144 sites and 70 k-points. Any of the host's formula units that are gained or lost count at the bulk's energy. The clean boundary has the same cutoffs and k-points.", "method_of_the_resistance": "Landauer transmission at zero bias between two semi-infinite perfect crystals, from plane-wave PAW DFT in our DFT code, in r²SCAN, PBEsol and LAK (the meta-GGA of Lebeda, Aschebrock and Kümmel), all on one structure. The junction's potential comes from a slab of 462 atoms, with about 15 Å or more of each crystal, k-points that span 38 Å or more, a Gaussian smearing of 0.1 eV and no search for lower electronic states. Each crystal's potential comes from a bulk run of its own. The plane waves fade out smoothly around 540 eV in r²SCAN, 510 eV in PBEsol and 570 eV in LAK. The conductance per area, G, is averaged over the electrons' energies at 300 K, with the atoms at rest, and is summed over 50 inequivalent k-points in r²SCAN, on a fixed mesh of 12×8. With G₁ and G₂ the perfect crystals' ballistic conductances, the specific resistance is 1/G − (1/G₁ + 1/G₂)/2, a formula that takes the arriving electrons' directions to be randomised. 1 fΩ m² is 10⁻¹⁵ Ω m². The junction is one boundary of the periodic cell, cut midway to the next on each side, and not relaxed again. The program's second, refined self-consistent run was left out.", "structure_found_by": "The clean boundary is the lowest that r²SCAN relaxed after a search on learned potentials. Each of its repeats was given 4 guests. 4 independent searches, and one more from their best, made 6,558 trials on the learned NEP89 and PET-MAD-XS, many with annealing, that varied the guests' places and the host's atoms. The learned PET-MAD ranked the best, and another learned potential annealed the lowest again. r²SCAN relaxed 23 candidates, and this is the lowest that ended soundly, as the relaxation's mesh ranked them. No larger repeat was tried, and the search kept the boundary to a layer about 10 Å thick. The host could rebuild, so the added resistance includes any change of the host's own form, and the segregation energy any gain that the clean boundary's search had missed.", "tests": "For three lone O and C atoms at such boundaries in Ru and Cu, finer meshes at the boundary changed the segregation energy by at most 0.025 eV (2.5%). A finer sum over k-points, with 15 Å of each crystal in place of 11, changed the added resistance by at most 3% of itself. Thicker grains weren't tested with a guest. Without one, grains about 1.7 times as thick changed the resistance by 7% in MoSi2, by 4% in Cu and by under 2% in seven other conductors. On 15 ordered grain boundaries in 11 conductors, 25 Å of each crystal in the slab changed the resistance by at most 0.5%. As a second code, SIESTA with TBtrans repeated 21 of our smaller general boundaries and faults in PBEsol, on the same structures and by the same formula. Of those, 9 had guests, and all were drawn at random. Our DFT code's whole resistance differed from SIESTA's by a median 0.9%, and by at most 19%.", "lab_check": "We found no usable measurement of what a known amount of an impurity adds to a boundary's resistance. On elemental metals' clean boundaries this method missed its lab check, as in earlier studies, since real polycrystals resisted up to several times as much. These energies haven't been compared with measurements.", "geometry": {"chosen": "At random, from the boundaries with unlike planes on the two sides that fit a small periodic cell, are turned by over 15° and lie over 10° from a symmetric one, leaving out those near Σ3 to Σ11. It stands for a general boundary, but isn't a draw from a real film's.", "lower grain": {"plane": "(3 -4 0)", "along_x": "[0 0 -1]"}, "upper grain": {"plane": "(2 -11 10)", "along_x": "[-1 -2 -2]"}, "disorientation_deg": 52.2, "that_smallest_equivalent_rotation's_axis_from_the_boundary's_normal_deg": 90, "sigma": 75, "largest_strain_of_either_grain_in_the_plane_percent": 0.0, "r²SCAN_lattice_constants_A": [2.983, 2.983, 2.983]}, "doubts": ["Some of these results are doubtful; see the notes after them."], "guests_per_nm2": 3.0, "resistance": {"r²SCAN": {"specific_resistance_fOhm_m2": 1.98, "conductance_per_fOhm_m2": 0.3678, "perfect_crystal's_ballistic_conductance_per_fOhm_m2": {"lower grain": 1.36, "upper grain": 1.36}, "percent_of_channels_reflected": {"lower grain": 72.9, "upper grain": 73.0}, "percent_that_must_reflect_for_want_of_a_channel_at_the_same_wavevector_of_this_cell": {"lower grain": 4.0, "upper grain": 4.0}, "change_in_the_resistance_on_every_other_k_point_percent": -0.6}, "PBEsol": {"specific_resistance_fOhm_m2": 1.85, "conductance_per_fOhm_m2": 0.3878, "perfect_crystal's_ballistic_conductance_per_fOhm_m2": {"lower grain": 1.36, "upper grain": 1.37}, "percent_of_channels_reflected": {"lower grain": 71.5, "upper grain": 71.6}, "percent_that_must_reflect_for_want_of_a_channel_at_the_same_wavevector_of_this_cell": {"lower grain": 4.0, "upper grain": 4.0}, "change_in_the_resistance_on_every_other_k_point_percent": -0.7}, "LAK": {"specific_resistance_fOhm_m2": 2.14, "conductance_per_fOhm_m2": 0.3477, "perfect_crystal's_ballistic_conductance_per_fOhm_m2": {"lower grain": 1.35, "upper grain": 1.36}, "percent_of_channels_reflected": {"lower grain": 74.3, "upper grain": 74.4}, "percent_that_must_reflect_for_want_of_a_channel_at_the_same_wavevector_of_this_cell": {"lower grain": 4.0, "upper grain": 4.0}, "change_in_the_resistance_on_every_other_k_point_percent": 0.3}}, "its_range_across_methods_as_percent_of_their_mean": 14.7, "resistivity_that_one_such_boundary_across_a_line_every_10_nm_would_add_uOhm_cm": {"r²SCAN": 19.8, "PBEsol": 18.5, "LAK": 21.4}, "the_clean_boundary": {"r²SCAN_energy_J_m2": 1.7, "specific_resistance_fOhm_m2": {"r²SCAN": 1.34, "PBEsol": 1.28, "LAK": 1.41}}, "added_resistance": {"fOhm_m2": {"r²SCAN": 0.64, "PBEsol": 0.57, "LAK": 0.73}, "as_percent_of_the_clean": {"r²SCAN": 48.0, "PBEsol": 44.3, "LAK": 51.3}, "agreement": "Every method has the resistance rise.", "fOhm_m2_on_every_other_k_point": {"r²SCAN": 0.64, "PBEsol": 0.56, "LAK": 0.73}}, "the_boundary": {"about": "In r²SCAN, against the perfect crystal with as many atoms. An atom is disturbed if its dozen or so nearest neighbours lie, as a root mean square, over 0.26 Å from their places on either side, where one of the wrong element counts as missing. Those counts, the distances and the holes are of the host's atoms alone. A guest's neighbours reach to 1.25 times its shortest bond to another element, allowing for the atoms' sizes.", "guests": [{"height_over_the_boundary's_plane_A": -1.1, "neighbours_A": [["Al", 2.32], ["Ru", 2.38], ["Ru", 2.38]], "Voronoi_volume_A3": 19.9, "Bader_charge_e": -0.68}, {"height_over_the_boundary's_plane_A": 0.2, "neighbours_A": [["Al", 2.25], ["Ru", 2.5], ["Al", 2.76]], "Voronoi_volume_A3": 19.6, "Bader_charge_e": -0.87}, {"height_over_the_boundary's_plane_A": 0.6, "neighbours_A": [["Al", 2.29], ["Ru", 2.46], ["Al", 2.53]], "Voronoi_volume_A3": 18.2, "Bader_charge_e": -0.88}, {"height_over_the_boundary's_plane_A": 0.1, "neighbours_A": [["Al", 2.4], ["Ru", 2.41], ["Al", 2.47], ["Al", 2.61]], "Voronoi_volume_A3": 19.1, "Bader_charge_e": -0.96}], "the_guest_in_the_bulk": {"sort": "an added atom", "neighbours_A": [["Al", 2.11], ["Al", 2.11], ["Ru", 2.23], ["Ru", 2.23], ["Ru", 2.23], ["Ru", 2.23]], "Voronoi_volume_A3": 10.5, "Bader_charge_e": -1.07}, "with_the_guests": {"repeat's_area_A2": 133.5, "excess_volume_A3_per_A2": 1.03, "disturbed_atoms_per_nm2": 41.2, "thickness_of_their_layer_A": 6.6, "change_in_pairs_within_2.78_A_per_nm2": {"Al–Al": 5.2, "Al–Ru": -42.0, "Ru–Ru": 14.2}, "shortest_distances_A": {"Al–Al": {"here": 2.66, "in_the_bulk": 2.98}, "Al–Ru": {"here": 2.34, "in_the_bulk": 2.58}, "Ru–Ru": {"here": 2.37, "in_the_bulk": 2.98}}, "roomiest_hole's_distance_to_its_atoms_A": {"here": 3.12, "in_the_bulk": 1.67}}, "clean": {"repeat's_area_A2": 133.5, "excess_volume_A3_per_A2": 0.36, "disturbed_atoms_per_nm2": 35.2, "thickness_of_their_layer_A": 5.2, "change_in_pairs_within_2.78_A_per_nm2": {"Al–Al": 6.7, "Al–Ru": -33.0, "Ru–Ru": 10.5}, "shortest_distances_A": {"Al–Al": {"here": 2.46, "in_the_bulk": 2.98}, "Al–Ru": {"here": 2.38, "in_the_bulk": 2.58}, "Ru–Ru": {"here": 2.37, "in_the_bulk": 2.98}}, "roomiest_hole's_distance_to_its_atoms_A": {"here": 2.21, "in_the_bulk": 1.67}}}, "structure": {"repeat_in_the_plane_A": [[8.9491, 0.0, 0.0], [-2.983, 14.9152, 0.0]], "lower_crystal": {"fills_the_heights_below_A": -0.149, "vectors_A": [[-2.983, 0.0, 0.0], [0.0, -14.9152, 0.0], [0.0, -4.1763, 0.5966]], "atoms_A": [["Ru", 4.475, 7.458, 0.0], ["Al", 2.983, 9.546, -0.298]]}, "atoms_between_A": [["Ru", 4.469, 7.456, -0.005], ["Ru", -1.492, 7.458, 0.0], ["Ru", 1.497, 7.459, 0.005], ["Al", 2.988, 5.383, 0.336], ["Al", 5.969, 5.385, 0.34], ["Al", 0.019, 5.388, 0.348], ["Ru", 7.472, 3.289, 0.573], ["Ru", 4.482, 3.29, 0.577], ["Ru", 1.5, 3.292, 0.579], ["Al", 5.973, 1.198, 0.863], ["Al", 0.007, 1.195, 0.867], ["Al", 2.979, 1.195, 0.874], ["Ru", 1.485, 14.025, 1.207], ["Ru", 4.47, 14.025, 1.208], ["Ru", -1.501, 14.021, 1.219], ["Al", -0.014, 11.935, 1.502], ["Al", 2.975, 11.936, 1.504], ["Al", 5.949, 11.936, 1.509], ["Ru", -1.51, 9.821, 1.739], ["Ru", 4.477, 9.828, 1.75], ["Ru", 1.482, 9.832, 1.762], ["Al", 5.961, 7.752, 2.139], ["Al", 0.025, 7.761, 2.144], ["Al", 2.979, 7.761, 2.149], ["Ru", 7.485, 5.7, 2.412], ["Ru", 4.477, 5.695, 2.413], ["Ru", 1.504, 5.696, 2.444], ["Al", 5.999, 3.594, 2.63], ["Al", 0.014, 3.572, 2.643], ["Al", 2.981, 3.577, 2.65], ["Ru", 4.479, 1.488, 2.945], ["Ru", 7.462, 1.477, 2.947], ["Ru", 1.489, 1.476, 2.958], ["Al", 2.965, 14.323, 3.292], ["Al", -0.009, 14.331, 3.316], ["Al", 5.947, 14.323, 3.325], ["Ru", -1.518, 12.229, 3.585], ["Ru", 1.462, 12.234, 3.594], ["Ru", 4.46, 12.244, 3.598], ["Al", 3.002, 10.148, 3.743], ["Al", -0.061, 10.145, 3.754], ["Al", 5.958, 10.122, 3.796], ["Ru", -1.454, 8.071, 4.26], ["Ru", 4.455, 8.072, 4.283], ["Ru", 1.513, 8.117, 4.382], ["Al", 6.014, 6.012, 4.486], ["Al", 2.979, 6.004, 4.552], ["Al", 0.048, 6.011, 4.569], ["Ru", 4.511, 3.886, 4.706], ["Ru", 7.518, 3.877, 4.751], ["Ru", 1.493, 3.842, 4.761], ["Al", 5.986, 1.886, 4.907], ["Al", 2.985, 1.774, 4.975], ["Al", -0.012, 1.752, 4.993], ["Ru", -1.519, 14.653, 5.461], ["Ru", 4.403, 14.59, 5.474], ["Ru", 1.475, 14.627, 5.484], ["Al", -0.028, 12.563, 5.64], ["Al", 2.928, 12.53, 5.649], ["Al", 5.926, 12.533, 5.663], ["Ru", 1.473, 10.379, 5.822], ["Ru", 4.374, 10.4, 5.888], ["Ru", -1.485, 10.433, 5.908], ["Al", 6.026, 8.313, 6.308], ["Al", -0.002, 8.328, 6.539], ["Al", 3.089, 4.216, 6.587], ["Al", 3.007, 8.278, 6.626], ["Al", 6.026, 4.248, 6.633], ["Ru", 4.557, 6.254, 6.675], ["Ru", 7.526, 6.246, 6.722], ["Al", 0.022, 4.179, 6.739], ["Ru", 1.568, 6.152, 6.911], ["Cl", 5.938, 0.825, 6.972], ["Al", 5.912, 14.738, 7.498], ["Al", -0.126, 14.883, 7.548], ["Al", 5.856, 10.728, 7.764], ["Ru", 1.404, 12.952, 7.796], ["Ru", -1.542, 12.748, 7.806], ["Ru", 4.328, 12.713, 7.867], ["Ru", 2.742, 10.707, 7.878], ["Ru", 0.081, 10.799, 7.909], ["Cl", 2.967, 2.485, 8.242], ["Cl", -0.262, 1.919, 8.293], ["Cl", 5.952, 3.249, 8.694], ["Al", 6.113, 6.145, 8.797], ["Ru", -1.12, 8.063, 8.99], ["Al", 2.049, 4.653, 8.996], ["Ru", -0.397, 5.231, 9.039], ["Ru", 3.654, 6.682, 9.045], ["Al", 1.192, 7.174, 9.314], ["Al", 5.437, 8.627, 9.605], ["Ru", 2.959, 9.109, 9.615], ["Ru", -1.964, 10.646, 9.852], ["Ru", 5.899, 13.423, 9.951], ["Al", 0.499, 9.811, 9.99], ["Ru", 2.001, 11.906, 10.028], ["Al", 4.471, 11.265, 10.036], ["Al", -0.475, 12.645, 10.125], ["Ru", 0.957, 14.679, 10.155], ["Al", 3.45, 14.061, 10.191], ["Al", 1.474, 0.466, 10.551], ["Ru", 7.923, 1.263, 10.586], ["Ru", 2.903, 2.594, 10.65], ["Al", 5.38, 1.862, 10.736], ["Ru", 6.988, 4.076, 10.762], ["Al", 0.453, 3.367, 10.962], ["Al", 4.338, 4.796, 11.044], ["Ru", 1.866, 5.467, 11.206], ["Ru", 5.88, 6.806, 11.249], ["Al", -0.593, 6.206, 11.354], ["Al", 3.432, 7.478, 11.601], ["Ru", 0.948, 8.187, 11.657], ["Al", -1.553, 8.888, 11.703], ["Ru", 4.92, 9.594, 11.822], ["Al", 2.457, 10.27, 11.97], ["Ru", -0.023, 11.019, 12.07], ["Al", 6.395, 11.726, 12.085], ["Ru", 3.918, 12.41, 12.166], ["Al", 1.451, 13.125, 12.263], ["Ru", -1.037, 13.757, 12.363], ["Al", 5.434, 14.461, 12.405], ["Ru", 5.937, 0.249, 12.524], ["Al", 3.431, 0.933, 12.597], ["Ru", 0.935, 1.645, 12.763], ["Al", 7.374, 2.376, 12.809], ["Ru", 4.872, 3.055, 12.888], ["Al", 2.402, 3.735, 13.026], ["Ru", -0.102, 4.443, 13.171], ["Al", 6.388, 5.12, 13.176], ["Ru", 3.914, 5.804, 13.377], ["Al", 1.414, 6.51, 13.525], ["Ru", -1.086, 7.227, 13.587], ["Al", 5.403, 7.891, 13.655], ["Ru", 2.918, 8.602, 13.829], ["Al", 0.431, 9.302, 13.921], ["Ru", 6.898, 10.005, 13.973], ["Al", 4.415, 10.708, 14.071], ["Ru", 1.936, 11.409, 14.188], ["Al", -0.563, 12.099, 14.308], ["Ru", 5.908, 12.8, 14.354], ["Al", 3.427, 13.497, 14.442], ["Ru", 0.941, 14.187, 14.536], ["Al", -1.549, 14.874, 14.644], ["Ru", 7.899, 0.669, 14.719], ["Al", 5.405, 1.362, 14.789], ["Ru", 2.917, 2.045, 14.918], ["Al", 0.428, 2.753, 15.045], ["Ru", 6.882, 3.446, 15.115], ["Al", 4.404, 4.125, 15.235], ["Ru", 1.917, 4.825, 15.348], ["Al", -0.568, 5.528, 15.466], ["Ru", 5.901, 6.214, 15.54], ["Al", 3.411, 6.908, 15.677], ["Ru", 0.917, 7.618, 15.795], ["Al", -1.566, 8.312, 15.883], ["Ru", 4.902, 9.0, 15.963], ["Al", 2.415, 9.705, 16.084], ["Ru", -0.07, 10.393, 16.187], ["Al", 6.397, 11.087, 16.258], ["Ru", 3.915, 11.791, 16.336], ["Al", 1.425, 12.487, 16.446]], "upper_crystal": {"fills_the_heights_above_A": 16.496, "vectors_A": [[-8.9491, 0.0, 0.0], [2.983, -14.9152, 0.0], [3.9774, 1.3921, 0.1989]], "atoms_A": [["Ru", 6.894, -3.124, 16.347], ["Al", 4.408, -2.428, 16.446]]}}, "notes_on_the_results": {"doubts": ["The host has changed its form, which the added resistance includes. With the guests taken out again, r²SCAN relaxes it to 5.64 eV a repeat above the clean form, where it has 1.84 fΩ m² against the clean form's 1.34.", "The segregation energy counts from the guest as an added atom in the bulk. ", "Fewer than two of the independent searches ended on a form that r²SCAN puts within 0.03 J/m² of this one, so a lower one may well exist."]}, "run_times": ["search for the boundary's low forms, on the learned potentials NEP89, PET-MAD-XS and PET-MAD, 5 runs: 7,637 to 7,930 s each on 32 vCPUs (AMD EPYC).", "anneals by molecular dynamics, and relaxations with a learned potential, and not DFT, 3 runs (310 to 318 atoms): 542 to 1,116 s each on one shared H100.", "r²SCAN relaxation of a form of the boundary, in our DFT code, 23 runs (310 to 318 atoms): 18 to 33 s each on one H100.", "r²SCAN single points of the grains' perfect crystals, in our DFT code, 2 runs (2 atoms): 7 to 11 s each on one H200.", "r²SCAN relaxation of the clean boundary, in our DFT code (310 atoms): 16 s on one H200.", "relaxations of the guest in the perfect crystal's holes, on the learned potential PET-MAD (145 atoms): 80 s on 32 vCPUs (Intel Xeon).", "r²SCAN relaxation of the guest in the perfect crystal, in our DFT code (145 atoms): 287 s on 16 vCPUs (Intel Xeon).", "r²SCAN single point of the perfect supercell, in our DFT code, 2 runs (144 atoms): 10 to 57 s each on one H200.", "r²SCAN single point of the guest in the perfect crystal, in our DFT code (145 atoms): 63 s on one H100.", "PBEsol relaxation of the bulk, in our DFT code (2 atoms): 6 s on 16 vCPUs (AMD EPYC).", "PBEsol single point of the guest in the perfect crystal, in our DFT code (145 atoms): 45 s on one H100.", "PBEsol single point of the perfect supercell, in our DFT code (144 atoms): 30 s on one H200.", "RPBE relaxation of the bulk, in our DFT code (2 atoms): 6 s on 16 vCPUs (AMD EPYC).", "RPBE single point of the guest in the perfect crystal, in our DFT code (145 atoms): 40 s on one H100.", "RPBE single point of the perfect supercell, in our DFT code (144 atoms): 30 s on one H200.", "r²SCAN single point of the bicrystal with its guests, in our DFT code (318 atoms): 170 s on one H100.", "PBEsol single point of the bicrystal with its guests, in our DFT code (318 atoms): 79 s on one H100.", "PBEsol single points of the grains' perfect crystals, in our DFT code (2 atoms): 10 s on one H200.", "RPBE single point of the bicrystal with its guests, in our DFT code (318 atoms): 79 s on one H100.", "RPBE single points of the grains' perfect crystals, in our DFT code (2 atoms): 10 s on one H200.", "r²SCAN single point of the bicrystal, in our DFT code (310 atoms): 264 s on one H100.", "PBEsol single point of the bicrystal, in our DFT code (310 atoms): 63 s on one H200.", "RPBE single point of the bicrystal, in our DFT code (310 atoms): 69 s on one H200.", "r²SCAN transmission in our DFT code, 2 runs (458 to 462 atoms): 883 to 931 s each on one H100.", "PBEsol transmission in our DFT code (462 atoms): 775 s on one H100.", "LAK transmission in our DFT code (462 atoms): 1,029 s on one H100.", "r²SCAN transmission in our DFT code (458 atoms): 410 s on one H200.", "PBEsol transmission in our DFT code (458 atoms): 364 s on one H200.", "LAK transmission in our DFT code (458 atoms): 441 s on one H200.", "r²SCAN relaxation of the boundary with its guests taken out again, in our DFT code (310 atoms): 32 s on one H100."]}